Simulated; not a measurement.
{"formula": "ZnSe", "space_group": "P6_3mc", "property": "large polarons", "method": {"name": "r²SCAN, by Fröhlich's model and Feynman's solution of it, from the band masses, the Born charges and the vibrations at Γ", "program": "dft", "known_error": "In our tests on six simple semiconductors and halides, the electrons' coupling lay within 20% of the value that follows from measurements in five (listed by Devreese, arXiv:cond-mat/0004497) and was half of it in CuCl (whose measured phonon we took from memory), and holes, edges of d or f bands and compounds of Pb, Bi or Po weren't tested."}, "notes": ["Spin–orbit coupling is left out. Where the edge is made of the p, d or f levels of Se, it can change a mass severalfold, and the other values change with the mass.", "Masses are in electron masses, at the polar phonons' energy from each band edge, and α is the Fröhlich coupling. The model leaves out short-range forces, which can trap a carrier whatever its α.", "The remaining notes are on the crystal's structure and ground state.", "The gap in r²SCAN is typically 20 to 30% too narrow, by our tests."], "structure": {"cell": {"a": 4, "c": 6.57}, "sites": [["Zn", "2b", "1/3", "2/3", 0], ["Se", "2b", "1/3", "2/3", 0.374]], "relaxed_in": "r²SCAN", "starting_structure": "a measured one from the Crystallography Open Database"}, "values": {"electron_frohlich_coupling": 0.384, "electron_polaron_binding_meV": 12, "electron_polaron_mass_m_e": 0.14, "hole_frohlich_coupling": 0.901, "hole_polaron_binding_meV": 28, "hole_polaron_mass_m_e": 1.0, "mean_longitudinal_polar_phonon_meV": 31}, "ground_state": {"method": "r²SCAN", "program": "dft", "energy_above_hull_meV_per_atom": 0, "magnetic_order": "none"}, "notes_on_the_results": {"notes": ["ε∞ is 6.29 and ε₀ is 9.26, and 1/ε∞ − 1/ε₀, as a mean over directions, is 0.0508. The longitudinal polar modes that screen most lie at about 31 meV.", "Electrons, at Γ: the conductivity mass is 0.13, and α uses ⟨√m⟩² = 0.13. Summed over the polar modes, α is 0.38, and with a mean phonon of 31 meV the length √(ħ/2mω) is 31.0 Å. The polaron is bound by 11.9 meV, and its mass is 0.14.", "Holes, at Γ: the conductivity mass is 0.86, and α uses ⟨√m⟩² = 0.71, over 2 bands. Summed over the polar modes, α is 0.90, and with a mean phonon of 31 meV the length √(ħ/2mω) is 13.2 Å. The polaron is bound by 28.1 meV, and its mass is 1.0. With the band's anisotropy, the coupling is taken to add to the polaron's mass as α = 1.06 would in a round band. By direction and band, the masses run from about 0.13 to 1.4 or more, so one mass stands for them only roughly."]}, "run_times": {"this_property": ["r²SCAN DFPT Γ-point phonons, permittivity and Born charges with their ground state (4 atoms, 196 k-points, 600-point k-mesh for the field's response in a reduced basis): 88 s on 4 vCPUs (AMD EPYC).", "r²SCAN single point with band energies (4 atoms, 144 k-points, bands at 42 k-points): 4 s on 4 vCPUs (AMD EPYC).", "Together these used 6.1 vCPU-minutes."]}}